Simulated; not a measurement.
{"formula": "Ba(AsF6)F", "space_group": "P-1", "property": "point defect", "of": {"defect": "Pm on Ba's site"}, "method": {"name": "HSE06 supercell at one k-point, with the atoms held where r²SCAN left them after a search in PBEsol, and corrected for its size, with the 4f electrons of Pm held in the core, as many as Pm³⁺ has", "program": "VASP 6.6.1, with our DFT code for the band gap and the permittivities, and pydefect 0.10.1 for the correction", "known_error": "This sort of defect wasn't checked systematically, but donors' levels deeper than 0.1 eV were 0.3 eV from measured ones on average, and anion vacancies' 0.5 eV; any level at which the 4f shell of Pm gains or loses an electron is missing, and so is any charge that needs one."}, "notes": ["Charges from +1 to −1 were calculated, in a supercell of 90 atoms whose images lie 10.9 Å apart. There, at one mean-value k-point, away from Γ, VASP relaxed eleven defect structures with PBEsol, and then, with r²SCAN, the best at each charge that the defect held. A relaxation stops, often at its first step in the second functional, once it is predicted to gain under 4 meV more in the first or 8 meV in the second, and that gain is counted. One that runs out of steps may have up to 50 meV left. The size correction (after Kumagai and Oba) uses a static permittivity of 6.8 to 8.1 by axis.", "The 4f electrons of Pm are held in the core, so any band edge, level or trapping that they would bring is left out.", "This Pm has its usual valence at a charge of +1, so at −1 the last electrons may be trapped on the host's atoms beside it. Only the nearest neighbours are listed, so longer bonds may be left out.", "The remaining notes are on the crystal's structure and ground state.", "The gap of a halide in r²SCAN is typically 25 to 35% too narrow, by our tests."], "caution": "Some of these results are doubtful; see the notes after them.", "values": {"host_band_gap_eV": 6.39, "stable_charges": [1, -1], "transition_levels": [{"charges": "+1/-1", "above_valence_band_eV": 4.12, "below_conduction_band_eV": 2.27}]}, "structure": {"cell": {"a": 4.75, "b": 7.469, "c": 7.633, "alpha": 106.83, "beta": 102.17, "gamma": 90.23}, "sites": [["Ba", "2i", 0.1691, 0.3368, 0.2783], ["As", "2i", 0.3543, 0.1872, 0.7902], ["F", "2i", 0.0882, 0.0642, 0.846], ["F", "2i", 0.1305, 0.1816, 0.5783], ["F", "2i", 0.212, 0.3956, 0.9007], ["F", "2i", 0.2851, 0.5809, 0.5994], ["F", "2i", 0.3776, 0.6884, 0.2565], ["F", "2i", 0.4258, 0.7995, 0.9905], ["F", "2i", 0.4899, 0.977, 0.6895]], "relaxed_in": "r²SCAN", "starting_structure": "a guess, made by putting other elements into another crystal's structure, and relaxing or resizing it with learned potentials"}, "ground_state": {"method": "r²SCAN", "program": "our DFT code", "energy_above_hull_meV_per_atom": 0, "magnetic_order": "none"}, "notes_on_the_results": {"notes": ["VASP then ran HSE06 on three of the defect's structures and on the perfect cell, with the atoms held. Those are the states that were stable in r²SCAN or might become so, and the hybrid hasn't tested any other charge. The valence-band top is the perfect cell's highest level, moved by r²SCAN's step from its k-point to the true top, and the gap of 6.4 eV is HSE06's by our DFT code.", "As the Fermi level rises through the gap, the defect's charge goes from +1 to −1. (+1/−1) lies 4.12 eV above the valence-band top and 2.27 eV below the conduction-band bottom. It takes more than one electron at once (negative U), and there the charge 0 lies 0.62 eV higher.", "Counting from the valence-band top, the study from r²SCAN's energies, in the same gap, has (+1/−1) at 4.05 eV.", "At a charge of +1, it has 8 F at 2.20 to 2.74 Å, where Ba had 10 F at 2.54 to 3.09 Å (of which 2 F are now 3.47 Å away), and lies 0.4 Å off the site. At a charge of −1, it has 7 F at 2.23 to 2.78 Å, where Ba had 10 F at 2.54 to 3.09 Å (of which 5 F are now 3.25 to 4.07 Å away), and lies 1.0 Å off the site, and one F atom has moved 0.8 Å towards the defect's site.", "HSE06 often makes so wide a gap too narrow, by a few tenths of an eV or, in the widest, by over 2 eV, so levels may lie further from one edge or both than is given, and one just inside the true gap may be missed."]}, "run_times": {"this_property": ["Our DFT code, r²SCAN single point (18 atoms, 45 k-points): 18 s on 4 vCPUs (AMD EPYC).", "Our DFT code, HSE06 single point with band energies (18 atoms, 24 k-points, bands at 3 k-points): 83 s on 16 vCPUs (AMD EPYC).", "Our DFT code, r²SCAN single point with band energies (18 atoms, 72 k-points, bands at 4 k-points): 8 s on 16 vCPUs (AMD EPYC).", "Our DFT code, r²SCAN DFPT Γ-point phonons, permittivity and Born charges with their ground state (18 atoms, 45 k-points, further k-points of its own for the field's response): 59 s on 16 vCPUs (AMD EPYC).", "pydefect, finite-size charge corrections, 12 runs: 2 to 3 s each on 4 vCPUs, summing to 29 s.", "Its runs, timed or not, include those on the perfect crystal, and the semilocal search for the defect's structures."]}}